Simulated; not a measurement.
{"formula": "Ti2TaCo3", "space_group": "P4/mmm", "property": "magnetic moments under pressure", "method": {"name": "r²SCAN, from cells of slightly less and more volume with the shape and atoms relaxed, at 0 K", "program": "dft", "known_error": "In our tests of r²SCAN on three strongly magnetic metals, the net moment's fall with pressure was within 12% of the measured one in two of them, but three times too small in YFe₂, and in 29 crystals whose d ln m/d ln V was 1 or more, another meta-GGA found no magnetic order in half, and typically differed by a factor of two in the rest."}, "notes": ["The values leave out spin–orbit coupling.", "The remaining notes are on the crystal's structure and ground state.", "r²SCAN puts the magnetic metals Cr, Fe and Co too low in energy beside many of their compounds, so one that has been made can seem unstable, most of all where that element is among its competing phases.", "r²SCAN can give a metal moments that are too large, or that the real one lacks, and can choose the wrong order."], "structure": {"cell": {"a": 3.015, "c": 9.06}, "sites": [["Ti", "2g", 0, 0, 0.3364], ["Ta", "1a", 0, 0, 0], ["Co", "1d", 0.5, 0.5, 0.5], ["Co", "2h", 0.5, 0.5, 0.1742]], "relaxed_in": "r²SCAN", "starting_structure": "a calculated one from the Alexandria database"}, "values": {"log_moment_slope_with_log_volume": 1.44, "hydrostatic_bulk_modulus_GPa": 179}, "ground_state": {"method": "r²SCAN", "program": "dft", "energy_above_hull_meV_per_atom": 6, "magnetic_order": "ferromagnetic"}, "notes_on_the_results": {"notes": ["With 2% less and more volume (steps of 0.02 in ln V), and the shape and atoms relaxed, in the same magnetic order, the pressure changes by +3.72 and −3.43 GPa, which is a bulk modulus of 179 GPa. Each 1% of volume changes a by 0.33% and c by 0.34%.", "The integral of the spin density's size, which is 0.96 μB per atom, changes by −2.88% when squeezed and by +2.87% when stretched, so d ln m/d ln V is 1.44. The net moment changes by −0.015 and +0.010 μB per formula unit."]}, "run_times": {"this_property": ["r²SCAN relaxation in a fixed cell, 5 runs (6 atoms, 1,024 k-points, spin-polarised): from 9 s (1 step) to 40 s (3 steps) on 16 vCPUs, summing to 1.7 min."]}}